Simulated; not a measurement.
{"formula": "La2AuSn3", "space_group": "Fmmm", "property": "relaxed structure and formation energy", "method": {"name": "r²SCAN", "program": "dft", "known_error": "On alloys and other crystals with few anions or none in our tests, it missed measured formation enthalpies by 0.05 eV per atom and volumes by 1.5% on average. Its competing phases and elements may have used any of our builds. Put on one zero, their energies agreed within 0.13 meV per atom in nine of ten, but about one magnetic run in fifty ended in another state."}, "notes": ["The values with spin–orbit coupling rest on a further run, with no atom moved. All the others leave it out.", "The hull is built from a list of measured and predicted phases of these elements, in the same method. Most of those were relaxed by a learned potential and then loosely by DFT, which in a few left the potential's cell as it was.", "In our tests the cohesive energies of 22 transition metals missed by 0.4 eV per atom on average, and a compound carries its elements' errors in proportion.", "The states at the Fermi level are averaged over about 0.1 eV.", "A label such as La1 counts that element's sites, in the structure's order.", "The formation energy is relative to double hcp La, fcc Au and grey Sn.", "Our list of phases has no other structure of this formula, so none was compared.", "r²SCAN puts grey tin, the reference for Sn, about 0.1 eV per atom too far below white tin, the metal (against the real difference in Mehl et al., arXiv:2010.07168). So a metal's formation energy can be about 0.1 eV too high for each Sn atom, as our fit to measured intermetallics also finds, with a wide scatter. That changes its energy above the hull only where elemental Sn is a competing phase."], "structure": {"cell": {"a": 9.465, "b": 8.844, "c": 16.313}, "sites": [["La", "8f", 0.25, 0.25, 0.25], ["La", "8h", 0, 0.2436, 0], ["Au", "8i", 0, 0, 0.3297], ["Sn", "8i", 0, 0, 0.1677], ["Sn", "16n", 0.2626, 0, 0.0855]], "relaxed_in": "r²SCAN", "before_relaxation": {"source": "a guess, made by putting other elements into a known structure and scaling its cell", "space_group": "Fmmm", "cell": {"a": 9.068, "b": 9.652, "c": 15.662}, "sites": [["La", "8f", 0.25, 0.25, 0.25], ["La", "8h", 0, 0.2429, 0], ["Au", "8i", 0, 0, 0.3339], ["Sn", "8i", 0, 0, 0.1635], ["Sn", "16n", 0.2456, 0, 0.0818]]}}, "values": {"formation_energy_eV_per_atom": -0.777, "energy_above_hull_meV_per_atom": 64, "cohesive_energy_eV_per_atom": 4.29, "band_gap_eV": 0.0, "states_at_fermi_level_per_eV_per_atom": 0.39, "unenhanced_sommerfeld_coefficient_mJ_per_K2_per_mol_of_atoms": 0.92, "density_g_per_cm3": 8.08, "volume_Å3_per_atom": 28.45, "magnetic_order": "none", "formation_energy_with_spin_orbit_eV_per_atom": -0.785, "band_gap_with_spin_orbit_eV": 0.0, "states_at_fermi_level_with_spin_orbit_per_eV_per_atom": 0.39, "dimensions_of_bonding": 3, "is_polar": false, "nearest_neighbours_Å": {"Au–Sn": 2.64, "La–Sn": 3.48}, "neighbours": {"La1": "8 Sn (4 at 3.48 and 4 at 3.51 Å) and 4 Au at 3.49 Å", "La2": "10 Sn (6 at 3.48 and 4 at 3.57 Å) and 2 Au at 3.59 Å", "Au": "3 Sn at 2.64 Å and 6 La (4 at 3.49 and 2 at 3.59 Å)", "Sn1": "1 Au at 2.64 Å, 2 Sn at 2.82 Å and 6 La (2 at 3.48 and 4 at 3.51 Å)", "Sn2": "1 Au at 2.64 Å, 2 Sn at 2.79 and 2.82 Å and 6 La (4 at 3.48 and 2 at 3.57 Å)"}, "lowest_mixture_of_other_formulas": [{"formula": "LaAuSn", "space_group": "P6_3mc", "share_of_atoms": 0.5, "formation_energy_eV_per_atom": -0.956, "structure_is_from": "the Materials Project"}, {"formula": "La3Sn5", "space_group": "Fdd2", "share_of_atoms": 0.267, "formation_energy_eV_per_atom": -0.801, "structure_is_by_analogy": true}, {"formula": "La2Sn5", "space_group": "Cmmm", "share_of_atoms": 0.233, "formation_energy_eV_per_atom": -0.641, "structure_is_from": "the Materials Project"}], "energy_above_that_mixture_meV_per_atom": 64}, "notes_on_the_results": {"notes": ["DFT reaches this structure both by itself and after a learned potential has taken the relaxation's first steps. No distortion of lower symmetry was looked for, except any that an order of spins or orbitals brings, so the crystal may be unstable against one.", "No lower state came from starting with parallel or opposed spins."]}, "run_times": {"relaxation_and_ground_state": ["The learned potential PET-MAD, first guess at the structure, which DFT may not use (12 atoms): 11 s on 4 vCPUs (Intel Xeon).", "r²SCAN single point, 4 runs (12 atoms): from 18 s (128 k-points, light settings) to 30 s (32 k-points, spin-polarised) on 4 vCPUs (AMD EPYC), summing to 92 s.", "r²SCAN single point, 9 runs: from 11 s (12 atoms, 256 k-points) to 35 s (24 atoms, 64 k-points, spin-polarised, light settings) on 16 vCPUs (AMD EPYC), summing to 3.0 min.", "r²SCAN relaxation (12 atoms, 128 k-points, 5 steps): 16 s on 16 vCPUs (AMD EPYC).", "r²SCAN relaxation, 2 runs (12 atoms, 45 k-points): 20 s (4 steps) and 28 s (6 steps) on 4 vCPUs (AMD EPYC).", "r²SCAN single point with band energies (12 atoms, 147 k-points, bands at 110 k-points): 16 s on 16 vCPUs (AMD EPYC).", "r²SCAN single point with density of states (12 atoms, 63 k-points, 504-point k-mesh for the density of states): 18 s on 16 vCPUs (AMD EPYC).", "r²SCAN+SOC single point with density of states (12 atoms, 63 k-points, 504-point k-mesh for the density of states): 39 s on 16 vCPUs (AMD EPYC).", "Together these used 81 vCPU-minutes."]}}